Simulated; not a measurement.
{"formula": "Ba8Al10O5(BO3)12", "space_group": "P-1", "property": "point defect", "of": {"defect": "Dy on Ba's site", "site": ["Ba", "2i", 0.3041, 0.9251, 0.8476]}, "method": {"name": "r²SCAN supercell at one k-point, searched from several starting structures in PBEsol, corrected for its size, and set against HSE06's band edges, with the 4f electrons of Dy held in the core, as many as Dy³⁺ has", "program": "VASP 6.6.1, with our DFT code for the band edges and the permittivity, and pydefect 0.10.1 for the correction", "known_error": "This sort of defect wasn't checked systematically, but donors' levels deeper than 0.1 eV were 0.4 eV from measured ones on average, and anion vacancies' 0.6 eV; any level at which the 4f shell of Dy gains or loses an electron is missing, and so is any charge that needs one; formation energies were 0.5 eV off for Schottky and Frenkel pairs, nearly all in halides, and a like calculation of neutral oxygen vacancies was 0.8 eV off."}, "notes": ["The 4f electrons of Dy are held in the core, so any band edge, level or trapping that they would bring is left out.", "The remaining notes are on the crystal's structure and ground state.", "The gap in r²SCAN is typically 20 to 30% too narrow, by our tests."], "caution": "Some of these results are doubtful; see the notes after them.", "structure": {"cell": {"a": 9.255, "b": 9.823, "c": 11.109, "alpha": 76.17, "beta": 73.37, "gamma": 78.04}, "sites": [["Ba", "2i", 0.2764, 0.448, 0.8558], ["Ba", "2i", 0.2891, 0.5565, 0.443], ["Ba", "2i", 0.2897, 0.072, 0.4465], ["Ba", "2i", 0.3041, 0.9251, 0.8476], ["Al", "2i", 0.0481, 0.1605, 0.0073], ["Al", "2i", 0.0797, 0.292, 0.7068], ["Al", "2i", 0.0839, 0.7888, 0.7035], ["Al", "2i", 0.3696, 0.863, 0.2045], ["Al", "2i", 0.3973, 0.3659, 0.1866], ["B", "2i", 0.0605, 0.9243, 0.3369], ["B", "2i", 0.0685, 0.426, 0.3344], ["B", "2i", 0.3195, 0.151, 0.0915], ["B", "2i", 0.3823, 0.6585, 0.0601], ["B", "2i", 0.401, 0.2154, 0.6562], ["B", "2i", 0.4035, 0.7153, 0.645], ["O", "1a", 0, 0, 0], ["O", "2i", 0.0344, 0.562, 0.3595], ["O", "2i", 0.0372, 0.0622, 0.3529], ["O", "2i", 0.053, 0.6355, 0.6663], ["O", "2i", 0.0594, 0.1353, 0.6659], ["O", "2i", 0.0593, 0.2857, 0.8665], ["O", "2i", 0.0746, 0.7686, 0.8643], ["O", "2i", 0.2041, 0.8472, 0.3304], ["O", "2i", 0.214, 0.3568, 0.3209], ["O", "2i", 0.2408, 0.1173, 0.0185], ["O", "2i", 0.2741, 0.3138, 0.6346], ["O", "2i", 0.2756, 0.8153, 0.6274], ["O", "2i", 0.3243, 0.2898, 0.0887], ["O", "2i", 0.3624, 0.7981, 0.0747], ["O", "2i", 0.3814, 0.554, 0.1672], ["O", "2i", 0.3953, 0.0429, 0.1674], ["O", "2i", 0.4039, 0.6351, 0.939], ["O", "2i", 0.4217, 0.5838, 0.6215], ["O", "2i", 0.4371, 0.0916, 0.6162], ["O", "2i", 0.4831, 0.2482, 0.7308], ["O", "2i", 0.4957, 0.2475, 0.3013]], "relaxed_in": "r²SCAN", "starting_structure": "a calculated one from the Materials Project"}, "values": {"host_band_gap_eV": 6.25, "stable_charges": null, "transition_levels": [{"charges": "+1/0", "above_valence_band_eV": null, "below_conduction_band_eV": null}, {"charges": "0/-1", "above_valence_band_eV": null, "below_conduction_band_eV": null}], "formation_energy_with_fermi_level_at_valence_band_top_eV": {"+1": -3.16, "0": null, "-1": 8.14}, "formation_energy_with_fermi_level_in_mid_gap_eV": -0.04, "growth_for_these_energies": {"favours_the_defect": "most", "chemical_potentials_from_elements_at_0_K_eV": {"Dy": -3.67, "Ba": -2.44}, "in_equilibrium_with": ["solid Ba₆Al₄(B₆O₁₃)(B₆O₁₄)(BO₃)₂", "solid BaB₆ from the Materials Project", "solid Ba₇Al₆₄O₁₀₃ from the Materials Project", "solid DyBO₃ (structure by analogy)"]}, "unpaired_electrons_outside_4f_shells": {"+1": 0, "0": 1, "-1": 0}}, "ground_state": {"method": "r²SCAN", "program": "our DFT code", "energy_above_hull_meV_per_atom": 0, "magnetic_order": "none"}, "notes_on_the_results": {"notes": ["Charges from +1 to −1 were calculated, in a supercell of 71 atoms whose images lie 9.3 Å apart. There, at one mean-value k-point, away from Γ, VASP relaxed 13 defect structures with PBEsol, and then, with r²SCAN, the best at each charge that the defect held. A relaxation stops, often at its first step in the second functional, once it is predicted to gain under 4 meV more in the first or 8 meV in the second, and that gain is counted. One that runs out of steps may have up to 50 meV left. The size correction (after Kumagai and Oba) uses a static permittivity of 7.8 to 8.7 by axis. Of three sites it is on the one that is lowest at a charge of +1, by 0.63 and 1.11 eV in PBEsol. Its other charges were started only there, and on another site its levels may differ. Of the four sites that Ba has, only three were calculated.", "Aligned by the mean electrostatic potential, HSE06's valence-band top lies 0.87 eV below r²SCAN's, and its conduction-band bottom 0.28 eV above r²SCAN's, whose gap is 5.10 eV with the supercell's settings. Unless it is said below, a deep level stays put while those edges move, so its depth changes by that edge's shift.", "The charges' crossing (+1/−1) lies 5.65 eV above the valence-band top.", "At a charge of +1, it has 8 O at 2.24 to 2.70 Å and 3 B at 2.86 to 3.24 Å, where Ba had 9 O at 2.69 to 2.99 Å and 3 B at 3.19 to 3.24 Å (of which 1 O is now 3.28 Å away), and lies 0.4 Å off the site, and one O atom has moved 0.9 Å towards the defect's site. At a charge of −1, it has 8 O at 2.16 to 2.76 Å and 2 B at 2.97 to 3.17 Å, where Ba had 9 O at 2.69 to 2.99 Å and 3 B at 3.19 to 3.24 Å (of which 1 B is now 3.51 Å away and 1 O is now 3.22 Å away), and lies 0.3 Å off the site, and 2 O atoms have moved 0.6 to 0.8 Å towards the defect's site. At a charge of 0 the defect has the localised electron. 32% of its orbital is on one B, with 36% in all on three O nearby. The B's 3 bonds to O, of 1.36 to 1.39 Å, lengthen by 0.07 Å. The B moves 0.36 Å out of the plane of those three.", "The following capture's numbers are only for information, and aren't settled, since the energy of one of its two charges isn't. At a charge of 0 the defect can capture a hole from the valence-band top, which frees 5.26 eV. The atoms then move, by 3.3 amu^½ Å in mass-weighted distance, and give 2.04 eV to phonons, so the emission peaks at 3.21 eV. Of that relaxation, 0.37 eV is the correction for the cell's size, mostly for the ions' polarisation beyond it. The motion and its forces are only those within the cell. By the forces that set off that motion, the phonons' mean energy is 94 meV, and so the Huang–Rhys factor is 22. That makes the band 1.03 eV wide at half its height in the cold, and 1.06 eV at 300 K. The two states' parabolas cross 1.3 eV up, which is the classical barrier to capture without light. Any error in HSE06's gap passes into these energies.", "At a charge of 0 the electron is loosely trapped. In our tests such ones came out up to 1.1 eV deeper than in HSE06, so that charge's energy and levels aren't settled.", "These numbers aren't settled, and are only for information. The charges that came out stable are +1, 0 and −1. With the Fermi level at the valence-band top, the formation energy came out at 2.10 eV at a charge of 0. A localised carrier's energy is from an orbital of the distorted cell without it, and moves with its band edge from r²SCAN to HSE06. Counted from the valence-band top, the runs put the level (+1/0) at 5.26 eV and the level (0/−1) at 6.05 eV.", "O₂ is taken as no richer than at 1000 K and 1 bar, and all else is at 0 K. With the Fermi level less than 3.16 eV above the valence-band top its energy is below zero, so it would form until it had pushed the Fermi level back.", "Only the nearest neighbours are listed, so longer bonds may be left out. HSE06 often makes so wide a gap too narrow, by a few tenths of an eV or, in the widest, by over 2 eV, so levels may lie further from one edge or both than is given, and one just inside the true gap may be missed. The edges' error also passes into the formation energies of charged states, and of those with a shallow or localised carrier."]}, "run_times": {"this_property": ["Our DFT code, r²SCAN single point (71 atoms, 12 k-points): 17 s on 16 vCPUs (AMD EPYC).", "Our DFT code, HSE06 single point with band energies (71 atoms, 6 k-points, bands at 3 k-points): 6.1 min on 32 vCPUs (AMD EPYC).", "Our DFT code, r²SCAN single point with band energies (71 atoms, 36 k-points, bands at 4 k-points): 32 s on 16 vCPUs (AMD EPYC).", "Our DFT code, r²SCAN DFPT Γ-point phonons, permittivity and Born charges with their ground state (71 atoms, 12 k-points, further k-points of its own for the field's response): 5.9 min on 16 vCPUs (AMD EPYC).", "pydefect, finite-size charge corrections, 20 runs: 2 to 5 s each on 4 vCPUs (AMD EPYC), summing to 48 s.", "Its runs, timed or not, include those on the perfect crystal, and any on an element, but not those behind its hull of competing phases."]}}